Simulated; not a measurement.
{"formula": "CdZnSe2", "space_group": "Pmn2_1", "property": "piezoelectric response", "method": {"name": "r²SCAN+rVV10, from the Berry phases and stresses of strained cells, the Born charges and the vibrations at Γ, at 0 K, with the response to a field in r²SCAN", "program": "dft", "known_error": "In our tests of r²SCAN on three crystals like wurtzite, d₃₃ was 2 to 20% from the measured one, and a soft crystal's coefficients, or those whose electrons' and atoms' parts largely cancel, can be much further off."}, "notes": ["The coefficients are the independent ones of one domain, in Voigt's notation, with x along a and y in the plane of a and b. e is for a held strain, and d for a free crystal.", "The remaining notes are on the crystal's structure and ground state.", "The gap in r²SCAN+rVV10 is typically 20 to 30% too narrow, by our tests."], "caution": "Some of these results are doubtful; see the notes after them.", "values": {"largest_longitudinal_e_C_per_m2": 0.27, "largest_longitudinal_d_pC_per_N": 4.6, "largest_shear_d_pC_per_N": 7.1, "size_of_hydrostatic_d_pC_per_N": 0.0, "largest_longitudinal_g_mV_m_per_N": 51.6, "largest_thickness_coupling_k2_percent": 0.8, "largest_shear_thickness_coupling_k2_percent": 1.5, "largest_clamped_film_e31f_C_per_m2": 0.26, "largest_harvesting_figure_GPa": 0.8, "e_C_per_m2": {"e15": 0.1, "e24": 0.12, "e31": 0.13, "e32": 0.15, "e33": -0.27}, "d_pC_per_N": {"d15": 5.9, "d24": 6.8, "d31": 2.1, "d32": 2.6, "d33": -4.6}, "elastic_constants_GPa": {"C11": 85.9, "C12": 50.1, "C13": 38.7, "C22": 92.9, "C23": 41.5, "C33": 99.1, "C44": 17.7, "C55": 16.7, "C66": 19.0}}, "structure": {"cell": {"a": 4.119, "b": 7.26, "c": 6.751}, "sites": [["Cd", "2a", 0, 0.0935, 0], ["Zn", "2a", 0, 0.4228, 0.4973], ["Se", "2a", 0, 0.1042, 0.6106], ["Se", "2a", 0, 0.4351, 0.1325]], "relaxed_in": "r²SCAN+rVV10", "starting_structure": "a calculated one from the Alexandria database"}, "ground_state": {"method": "r²SCAN+rVV10", "program": "dft", "energy_above_hull_meV_per_atom": 17, "magnetic_order": "none"}, "notes_on_the_results": {"notes": ["The longitudinal e is largest in size along c, at −0.27 C/m². Of that, +0.73 comes from the electrons with the atoms held, and −1.00 from the atoms' shifts, to which the vibration at 178 cm⁻¹ (62% Se and 29% Cd, by kinetic energy) gives −0.73.", "A plate's most nearly longitudinal thickness vibration has a coupling k² of up to 0.8%, with the plate's normal along c. Along it, the static permittivity with the cell held is 9.8, and the stiffness against stretching is 99 GPa. A shear thickness vibration's k² is up to 1.5%, with the normal along (x, y, z) = (0.00, 0.52, 0.85). Its motion is along (x, y, z) = (0.00, 0.89, −0.45), with an e of 0.18 C/m² in size and a stiffness at zero field of 24.8 GPa. The static permittivity along that normal is 9.7.", "In a film that its substrate holds in the plane, the transverse coefficient e₃₁,f, which is the charge on its faces for a stretch in the plane, is up to 0.26 C/m² in size, with the film's normal along c. With that normal, e₃₁,f is +0.26 C/m² for a stretch along (x, y, z) = (0.00, 1.00, 0.00), against +0.23 for one across that. Of the +0.26, −0.67 comes from the electrons with the atoms held, and +0.93 from the atoms' shifts, to which the vibration at 178 cm⁻¹ (62% Se and 29% Cd, by kinetic energy) gives +0.73. The harvesting figure e₃₁,f²/ε is up to 0.8 GPa, with the normal along c, where the film's relative permittivity is 9.9.", "In size, the largest longitudinal d is 4.6 pC/N, along c. The largest voltage coefficient g of a plate with electrodes on its faces, which is d over the free crystal's permittivity, both along its normal, is 51.6 mV m/N, along c. The largest shear coefficient of any cut is 7.1 pC/N in size, with the field along (x, y, z) = (0.00, 0.50, 0.86), and the shear in a plane that contains the field. The hydrostatic coefficient, which is the polarisation that an equal pressure on all sides gives, is 0.0 pC/N in size. For a field along the polar axis, in whichever sense gives the larger result, the least of the three principal strain coefficients is −2.6 pC/N.", "The electrons' and the atoms' parts largely cancel, so e and the figures that follow from it are rough.", "The remaining notes are on the crystal's structure and ground state.", "Another structure of this formula, one built by analogy in space group I-42d, lies 13 meV per atom below the crystal."]}, "run_times": {"this_property": ["r²SCAN+rVV10 finite-difference Γ-point phonons with their ground state (8 atoms, 128 k-points): 82 s on 16 vCPUs (AMD EPYC).", "r²SCAN DFPT permittivity and Born charges with their ground state (8 atoms, 128 k-points, further k-points of its own for the field's response): 1.7 min on 16 vCPUs (AMD EPYC).", "r²SCAN+rVV10 single point with Berry-phase polarisation, 7 runs (8 atoms, 200 k-points): 72 s to 1.8 min each on 4 vCPUs (AMD EPYC), summing to 11 min.", "Together these used 94 vCPU-minutes."]}}